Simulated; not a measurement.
{"property": "migration barrier of a dopant or an impurity", "host": "HfO2", "host_structure": "polar orthorhombic", "guest": "Na", "defect": "interstitial Na", "charge": 1, "unpaired_electrons": 0, "choice_of_charge": "Only this charge was tried. It needn't be the stable one at a given Fermi level.", "definition": "The highest point of the lowest path that was found on which the guest can travel without end in at least one direction, counted from the defect's lowest form (a form is a relaxed local minimum), at a fixed charge and spin. As for diffusion in equilibrium, the path needn't pass through that form, though a guest that starts there has to get out of it first. The guest may take a host atom's site while that atom stays beside it (within 3.3 Å for the lowest form, unless the path has a lower one, and about 4.7 Å on the way, or 0.3 Å more in the larger cell). It leaves out the energy to form the defect, and any trapping at others.", "method": "Plane-wave PAW DFT in our DFT code, on the host's r²SCAN lattice, with the supercell fixed and all atoms free. Forms were relaxed from many starts and joined by climbing-image elastic bands, in r²SCAN at 420 eV, in 96 sites with one mean-value k-point. The search then went on from its low forms and hops in 288 sites with the Γ point. In all it took 81 relaxations and 38 bands in r²SCAN. r²SCAN's barrier is from single points on the deciding structures, at 520 eV with one mean-value k-point. HSE06's adds to each of those the change from r²SCAN to HSE06 in the 96-site cell, where both relaxed the forms and the bands. HSE06 had no search of its own. The barrier has no spin polarisation. Single points at 420 eV, with the searches' k-points, then tested the lowest form and the highest saddle against r²SCAN's triplet and, if that lay under 2.5 eV above, against a start with opposite spins. Warnings about magnetism can come from those. A charged cell has a uniform background, and no correction, which would nearly cancel in a barrier. There is no zero-point, thermal, spin–orbit or added dispersion term.", "known_errors": "Against measured barriers of interstitials, r²SCAN missed 13 in covalent semiconductors, mostly silicon, by 0.11 eV on average (at worst 0.75 too low); 5 of H, Li and He in TiO₂, SnO₂ and In₂O₃ by 0.42 eV on average (at worst 1.15 too low); and 10 loosely measured ones, most in nitrides, by 0.43 eV on average (at worst 1.15 too low). HSE06 did about as well. None was of a halogen or in HfO₂, ZrO₂ or Al₂O₃, and a measured barrier can include trapping or be along a harder direction. The search can miss a lower form or path. A second one, with other random starts and twice the effort, moved 3 of 97 barriers by over 0.1 eV. VASP, on the same structures, came within 0.02 eV of 18 r²SCAN barriers of closed-shell defects in hosts with a gap, on average, and 0.11 at worst.", "doubts": ["Some of these results are doubtful; see the notes after them."], "migration_barrier_eV": {"r2SCAN": 2.1, "HSE06": 2.11}, "r2SCAN_barrier_is_for_travel": "along [0 0 1]", "directions": {"about": "These are r²SCAN's as relaxed, and those by extent count from form A. Directions and planes are in the conventional cell, and stand for their equivalents, which together may span more dimensions than one path does. All but the lowest had a lighter search, and so are upper bounds.", "r2SCAN_barriers_by_extent_of_travel_eV": {"along [0 0 1]": 2.11, "within the (0 1 0) plane": 2.45}}, "path": {"about": "Structures and energies here are r²SCAN's as relaxed, before the final single points, and energies count from form A. A letter stands for all of a form's copies by symmetry, and a hop may be taken either way. Up to five of the lowest forms are listed, with those on the path. Other atoms than those named may lie well off their sites.", "forms": {"A": {"r2SCAN_energy_eV": 0.0, "is": "Na between the sites. Nearest to the guest are 6 O at 1.98 to 2.33 Å."}}, "hops": [{"hop": 1, "between": ["A", "A"], "largest_moves": "Na by 3.2 Å", "r2SCAN_energies_along_it_eV": [0.0, 0.22, 0.97, 1.67, 2.11, 1.6, 0.73, 0.18, 0.0], "is_the_highest": true}], "a_sequence_of_hops_that_repeats": [1], "at_the_highest_saddle": "Nearest to the guest are 3 O at 1.94 to 2.07 Å, 1 O at 2.36 Å and 2 Hf at 2.38 to 2.42 Å."}, "r2SCAN_as_relaxed_by_sites_in_the_supercell_eV": {"96": 1.88, "288": 2.11, "96, for the larger cell's form and saddle": 1.88}, "structures": {"about": "The cells are the host's r²SCAN ones. The atoms are those within 4.5 Å of the guest, in Å from it, as r²SCAN relaxed them. The saddle needn't lie beside the lowest form.", "space_group": "Pca2_1 (29)", "conventional_cell_ang": [[5.246, 0.0, 0.0], [0.0, 5.03, 0.0], [0.0, 0.0, 5.059]], "supercell_ang": [[10.493, 0.0, 10.118], [10.493, 0.0, -10.118], [0.0, 15.091, -10.118]], "lowest_form": ["Na 0.00 0.00 0.00", "O 1.23 1.01 -1.17", "O -1.21 -1.29 1.03", "O -0.82 -1.22 -1.52", "O -0.29 1.46 1.57", "O -1.51 1.43 -0.91", "O 1.46 -1.49 1.03", "Hf 0.56 -0.17 2.51", "Hf -2.60 -0.24 -0.24", "Hf 0.24 2.63 -0.29", "Hf 0.17 -2.69 -0.20", "O 1.78 -1.52 -1.49", "O 2.28 0.80 1.57", "Hf 2.88 -0.19 -0.24", "Hf 0.57 -0.22 -2.85", "O -3.00 0.78 1.57", "O -0.35 1.46 -3.51", "O -0.84 -1.23 3.58", "Hf -2.07 2.46 2.27", "O -0.36 -3.59 1.59", "O 1.59 3.48 1.02", "O -1.57 -3.58 -0.97", "Hf -2.14 -2.59 2.31", "O -1.03 3.84 1.01", "O 3.74 1.48 -0.96", "O -3.51 -1.62 -1.51", "O -3.77 -1.57 1.03", "Hf -2.08 2.44 -2.76", "O -0.86 3.86 -1.53", "O 1.80 3.54 -1.52", "O 1.81 -1.56 3.59", "Hf -2.07 -2.56 -2.78", "O 2.30 0.78 -3.57", "O -1.03 -1.20 -4.05", "O -4.22 0.78 -0.98", "O 1.11 0.79 4.20", "O 4.18 -1.21 1.03"], "highest_saddle": ["Na 0.00 0.00 0.00", "O 0.49 -1.77 -0.64", "O -0.93 1.64 0.55", "O 1.91 0.77 0.25", "O -0.29 -1.18 2.02", "Hf -1.98 -0.06 1.32", "Hf 1.63 -0.37 -1.76", "O 0.52 1.37 -2.13", "O -2.43 -1.48 -0.22", "Hf 1.07 2.50 1.01", "O -2.07 0.73 -2.21", "Hf 1.12 -2.73 1.01", "O -0.14 -1.25 -2.88", "Hf -1.26 2.46 -1.53", "O 0.50 1.46 2.82", "O 2.86 -1.51 -0.37", "Hf -1.18 -2.64 -1.53", "O -3.47 0.80 0.29", "O 2.42 -1.60 2.19", "O -0.70 -3.66 0.28", "Hf 1.40 -0.23 3.47", "O 0.00 3.80 -0.28", "Hf 3.73 -0.23 0.98", "O -2.22 0.78 3.09", "O 3.24 0.73 -2.35", "O -2.98 -1.54 2.34", "Hf -3.83 -0.27 -1.55", "O 2.54 -1.75 -2.92", "O -2.78 -1.65 -2.79", "O 3.14 0.75 2.80", "O 2.64 3.42 -0.27", "O -2.67 3.44 -0.30", "Hf -1.56 -0.28 -4.08", "O 0.48 -3.72 -2.44", "O -0.15 3.86 2.26"]}, "notes_on_the_results": {"doubts": ["2 of the search's elastic bands or relaxations gave no result, which could hide a lower path."]}, "warnings_in_any_run_including_those_set_aside": {"cutoff_below_recommended": "The cutoff of 420 eV is below the recommended 500 eV.", "changed_orbitals": "An atom's p, d or f electrons moved to other orbitals or atoms between two SCF runs.", "neb_end_point": "The first end point is at least 2.397 eV higher than another geometry on the same side of the energy maximum, so the barrier from this end point is underestimated.", "lost_moment": "An atom or the cell lost its initial magnetic moment."}, "run_times": ["a first look at one charge, with several r²SCAN relaxations side by side, in our DFT code (97 atoms): 312 s on 16 vCPUs (AMD EPYC).", "a stretch of the search, which is many r²SCAN relaxations and elastic bands, in our DFT code, 3 runs (97 to 289 atoms): 989 to 6,531 s each on 16 vCPUs (AMD EPYC).", "r²SCAN single point, in our DFT code, 2 runs (97 atoms): 29 to 38 s each on 16 vCPUs (AMD EPYC).", "r²SCAN single point, at the higher cutoff and on the finer mesh, in our DFT code, 2 runs (289 atoms): 184 to 215 s each on 16 vCPUs (AMD EPYC).", "relaxations in r²SCAN and then in HSE06, in our DFT code (97 atoms): 119 s on 16 vCPUs (AMD EPYC).", "elastic bands in r²SCAN and then in HSE06, with their ends' relaxations, in our DFT code (97 atoms): 796 s on 16 vCPUs (AMD EPYC).", "HSE06 single point, in our DFT code (97 atoms): 107 s on 16 vCPUs (AMD EPYC).", "r²SCAN single points that test a closed shell against spin-polarised states, in our DFT code, 3 runs (97 to 289 atoms): 97 to 422 s each on 16 vCPUs (AMD EPYC)."]}